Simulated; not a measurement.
{"formula": "HfCu3Si2", "space_group": "C2/m", "property": "optical response and colour of a metal", "method": {"name": "r²SCAN", "program": "dft", "known_error": "In our tests on 21 metals, its reflectance near 633 nm missed the measured one by 4 percentage points in the median, but by 19 to 28 in copper, TiN and AuAl₂, and in an earlier test by 38 in VN."}, "notes": ["The spectrum is that of independent particles, without local fields or spin–orbit coupling. The free electrons' damping isn't calculated, but taken as 0.1 eV. The transitions between bands are smeared by 0.1 eV, and their lifetimes, which would smooth peaks and dips, are left out.", "A reflectance is a flat surface's at normal incidence, and the colour is that of its mirror reflection in daylight. They and ε are means over polarisations. The film is free-standing and has that mean ε, and the sunlight is AM1.5G. The sphere is far smaller than the wavelength, and a value for a range is a mean over photon energy.", "r²SCAN puts the filled d bands of Cu too high, so any transitions from them begin too low, in a true metal by some tenths of an eV.", "The lowest plasmon is taken as the first energy at which ε₁ rises through zero with an ε₂ under 2, or under 5 if that zero is sharp. The strongest peak of energy loss can lie far higher. Over 8 eV ε₁ often grazes zero, so the plasmon can be many eV wide, and another zero could have counted. Its energy hasn't been tested against measurement."], "values": {"unscreened_plasma_energy_of_free_electrons_eV": 4.09, "least_unscreened_plasma_energy_over_polarisations_eV": 3.8, "polarisation_of_plasmon_and_onset": "in the direction in which the crystal conducts best", "lowest_plasmon_eV": 18.01, "interband_onset_eV": null, "reflectance_percent": {"450 nm": 50, "550 nm": 49, "633 nm": 49, "650 nm": 49}, "permittivity_at_633_nm": {"ε1": 4.6, "ε2": 19}, "interband_ε2": {"0.5 eV": 58, "0.75 eV": 36, "1 eV": 27, "1.25 eV": 22, "1.5 eV": 22, "2 eV": 19, "3 eV": 16, "5 eV": 9.5}, "colour_CIELAB": {"L*": 76, "a*": 0, "b*": -1, "C*": 1}, "sunlight_absorbed_by_an_opaque_piece_percent": 45, "daylight_through_a_10_nm_film_percent": 23, "width_of_hyperbolic_range_eV": 0.0, "absorption_of_a_small_sphere_in_water_um2_per_um3": {"400 to 700 nm": 13, "700 to 1350 nm": 6.0}, "mean_interband_ε2_from_800_to_2500_nm": 31}, "structure": {"cell": {"a": 14.036, "b": 3.765, "c": 7.031, "beta": 116.9}, "sites": [["Hf", "4i", 0.1434, 0, 0.0634], ["Cu", "4i", 0.0431, 0, 0.3798], ["Cu", "4i", 0.3125, 0, 0.5384], ["Cu", "4i", 0.3949, 0, 0.2932], ["Si", "4i", 0.2021, 0, 0.7142], ["Si", "4i", 0.4805, 0, 0.827]], "relaxed_in": "r²SCAN", "starting_structure": "a calculated one from the Alexandria database"}, "ground_state": {"method": "r²SCAN", "program": "dft", "energy_above_hull_meV_per_atom": 43, "magnetic_order": "none"}, "notes_on_the_results": {"notes": ["The free electrons' plasma energy is 4.09 eV (4.4 at 9° from c, 4.0 along b and 3.8 nearly perpendicular to the bc plane). The plasmon is given for light polarised in the direction in which the crystal conducts best. That polarisation's ε₁ first rises through zero at 1.25 eV, but with an ε₂ of 22 that is too damped to count as a plasmon. The lowest zero that is sharp, or has little loss, is the plasmon at 18.01 eV.", "For light polarised in the direction in which the crystal conducts best, the ε₂ of the transitions between bands is already over 1 at 0.3 eV, the lowest energy that is looked at, so no onset is given. A clear window, in which it stays under 1 just above the plasmon, is looked for only where the plasmon lies under 5 eV.", "At 633 nm, depending on the polarisation, the reflectance runs from 47 to 51%, a contrast of 4 points.", "The absorption of a small sphere of it in water has no strong, clear peak between 0.5 and 5 eV, but rises to 53 μm² per μm³ by 5 eV. The sphere's plasmon needs ε₁ near −3.5 and a small ε₂.", "From 3.15 eV to 3.94 eV, ε₁ is negative for one polarisation and positive for another, and that is the widest of several such stretches. But to count as hyperbolic it has to be larger in size than ε₂ in both, and no such range is 0.05 eV wide. Within that stretch it comes nearest at 3.76 eV, where ε is −1.4 + 15i nearly perpendicular to the bc plane and 1.3 + 13i at 8° from c."]}, "run_times": {"this_property": ["r²SCAN single point with independent-particle optics (12 atoms, 384 k-points, 154 bands, k·p interpolation between the k-points): 83 s on 16 vCPUs (Intel Xeon)."]}}